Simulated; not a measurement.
{"material": "amorphous Sb₅₄Ge₇Te₂₅Se₁₄", "nominal_atomic_percent": {"Ge": 7.0, "Sb": 54.0, "Se": 14.0, "Te": 25.0}, "how_its_cells_were_made": "A learned potential (a NEP) cooled 6 melts of about 100 atoms (starting temperature 1200 K) at 0.7 to 6.3 K/ps, under 0.3 GPa, and another, PET-MAD, annealed them. VASP, in r²SCAN+rVV10 without spin, then relaxed each glass's atoms and volume at 0 K. The melts were cooled under a load, which was chosen to bring six trial glasses near their measured densities. So fast a quench leaves more disorder than a real glass has, and the composition may really crystallise or unmix.", "cell": "Number 4 of 6. One cell's values scatter about the glass's.", "atoms_in_the_cell": {"Ge": 7, "Sb": 54, "Se": 14, "Te": 25}, "structure": {"method": "A learned potential's quench, last relaxed in r²SCAN+rVV10 by our DFT code.", "cubic_cell_side_angstrom": 14.863, "positions_angstrom": {"Ge": [[7.74, 12.46, 13.44], [3.83, 4.08, 13.74], [9.25, 3.7, 4.77], [10.85, 9.28, 5.18], [4.48, 5.25, 11.65], [13.08, 11.6, 3.38], [1.55, 3.59, 7.01]], "Sb": [[0.48, 6.37, 0.03], [12.79, 1.92, 6.44], [4.69, 0.12, 12.48], [6.03, 14.59, 1.37], [5.22, 10.85, 2.26], [11.15, 6.92, 3.93], [3.19, 5.68, 0.96], [13.25, 10.36, 5.82], [12.18, 9.61, 12.85], [2.25, 7.68, 7.47], [9.7, 1.71, 0.94], [6.57, 12.58, 9.93], [14.48, 3.91, 5.21], [5.33, 8.71, 10.76], [10.68, 0.5, 11.02], [2.66, 13.5, 4.15], [7.02, 1.72, 9.76], [10.68, 13.3, 4.23], [10.59, 10.75, 1.25], [9.68, 8.01, 12.85], [9.3, 1.59, 6.62], [14.35, 9.5, 2.06], [11.57, 1.48, 3.12], [2.34, 11.31, 2.3], [14.49, 12.31, 11.32], [2.2, 8.34, 4.6], [8.23, 7.34, 3.28], [1.99, 13.25, 0.23], [10.56, 4.11, 2.35], [3.61, 5.23, 6.5], [7.53, 1.76, 2.83], [0.76, 3.19, 2.64], [14.15, 14.27, 6.81], [14.41, 6.66, 7.34], [14.08, 0.63, 10.4], [11.74, 11.32, 10.53], [2.88, 7.23, 10.83], [4.42, 10.55, 7.12], [13.21, 8.64, 9.09], [12.33, 13.37, 14.54], [1.55, 2.64, 13.63], [9.23, 2.72, 12.4], [14.3, 11.32, 14.0], [13.77, 7.5, 11.66], [7.48, 5.64, 9.0], [0.42, 4.56, 9.22], [14.62, 13.79, 3.97], [10.0, 7.29, 8.58], [12.87, 3.04, 9.14], [10.37, 12.92, 12.47], [4.37, 0.46, 5.94], [6.09, 4.08, 1.91], [9.18, 10.85, 3.74], [14.07, 0.86, 1.88]], "Se": [[4.83, 14.55, 9.86], [2.41, 5.79, 4.19], [8.81, 14.55, 9.28], [6.77, 2.18, 7.19], [9.17, 9.08, 6.88], [14.36, 8.12, 4.34], [8.49, 14.52, 5.14], [5.76, 13.09, 3.53], [11.98, 8.43, 1.32], [5.8, 2.93, 14.39], [7.24, 0.04, 12.8], [9.27, 3.42, 9.84], [0.48, 4.86, 12.78], [13.9, 4.92, 1.66]], "Te": [[8.7, 13.33, 0.97], [4.07, 12.37, 13.36], [11.4, 4.21, 13.45], [11.6, 12.73, 6.84], [9.09, 9.49, 10.57], [11.64, 5.72, 11.12], [10.89, 5.28, 6.33], [5.42, 9.25, 4.52], [0.71, 10.15, 9.85], [4.02, 11.13, 10.04], [7.13, 5.3, 4.89], [1.97, 11.89, 6.47], [2.07, 1.06, 7.52], [4.29, 8.09, 14.8], [6.0, 7.98, 8.14], [1.82, 1.74, 10.97], [4.57, 3.82, 9.49], [8.34, 9.55, 14.84], [6.6, 12.37, 7.12], [4.1, 2.54, 4.21], [3.07, 0.64, 1.68], [8.0, 5.88, 0.87], [2.25, 8.88, 13.09], [7.07, 5.93, 11.84], [13.31, 0.85, 13.16]]}}, "density": {"method": "The volume that VASP's r²SCAN+rVV10 gave after the learned potential's quench.", "known_error": "It was about 4% under the measured density in 32 chalcogenide glasses and films.", "g_per_cm3": 5.76}, "thermal_conductivity": {"method": "Calculated by the harmonic theory of Allen and Feldman, in r²SCAN+rVV10 without spin, by our plane-wave PAW DFT code. That relaxed the cell's atoms again at its volume, to 0.003 eV/Å, and found its force constants by perturbation theory, at 300 eV and Γ. They were interpolated to 4×4×4 wavevectors, with the long-ranged forces of the Born charges. A mode's diffusivity sums its couplings to the others by the heat flux, and we gave that sum's delta function a Gaussian's standard deviation of 0.3 meV, which is four spacings of the lower half of the modes. The modes have Bose–Einstein statistics, and the structure is frozen at every temperature. Anharmonicity, the long free paths of sound waves, any electrons' heat and a film's interfaces are left out.", "known_error": "It usually reads low, and it failed its check on changes. For about 35 chalcogenide glasses and films at room temperature, it gave a median of about 0.75 of the measured value, and 0.6 to 1.15 for eight in ten. Most bulk selenides read about 0.7, as did Ge₂Sb₂Te₅, the best-measured film, while one laboratory's films and two Te-rich glasses mostly read high. It followed the changes among bulk Ge–Ga–Se glasses, but among like tellurides it did worse than assuming none. Other temperatures are unchecked, and many such glasses soften or crystallise below 600 K.", "at_300_k_w_per_m_k": 0.15, "along_x_y_and_z_at_300_k_w_per_m_k": [0.142, 0.164, 0.144], "by_temperature_w_per_m_k": {"100 K": 0.14, "150 K": 0.146, "200 K": 0.148, "250 K": 0.149, "300 K": 0.15, "400 K": 0.15, "500 K": 0.151, "600 K": 0.151}}, "dielectric_response": {"method": "Perturbation theory in r²SCAN+rVV10 by our DFT code, on one shifted k-point, with the ions' part from the harmonic modes at Γ. One soft mode can dominate that part in a cell.", "known_error": "These weren't checked against measurements, and defect levels in a quenched cell's gap can inflate them. In 99 chalcogenide cells the electronic constant was a median 6% above that of a method in VASP, and the static one 9%. In this cell, the program warned that the k-points may be too few for this response.", "electronic_dielectric_constant": 23.2, "static_dielectric_constant": 44.4, "mean_born_charges_e": {"Ge": 1.31, "Sb": 1.57, "Se": -2.69, "Te": -2.24}}, "notes_on_the_results": {"remarks": ["4 of the 6 melts showed Bragg peaks at first, and ended amorphous only when cooled again, faster."]}, "run_times": ["r²SCAN+rVV10 relaxation, perturbation theory with a field and Allen–Feldman sums in our DFT code (100 atoms): 2,999 s on 16 vCPUs (AMD EPYC)."]}